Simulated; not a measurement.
{"formula": "C10H12ClF6N4OPPtS", "space_group": "P-1", "property": "orbital make-up of the electronic states", "method": {"name": "r²SCAN+rVV10, with Löwdin's projections of the states", "program": "our DFT code", "known_error": "In our tests on 61 crystals, our DFT code and VASP agreed within 0.05 eV on a centre and 1 point on a share nine times in ten, but another choice of orbitals often changes a share by 10 to 60% of itself, and typically moves a centre by 0.1 eV, or by 0.3 for an early metal's d and 0.7 for a metal's p."}, "notes": ["Our DFT code projects the states on free atoms' orbitals, made orthogonal by Löwdin's method, and our own script averages over energy, so counts and shares are approximate.", "A shell's centre is the mean energy of the middle 80% of its filled states, over all its element's atoms, and its marks are the means around their 10% and 90% points. Its count includes its share of the bonds, so a formally empty shell has one too.", "What a shell has below the lowest energy that is counted, as in the 2s bands of N, O and F, is left out, so its count can be short.", "Energies are from the valence-band top, and states are counted down to −12 eV. A shell may have gaps between its marks, so its centre is a mean and needn't be a level. Weight in a distant band can pull a mark far out, and the centre too.", "The shares of the highest filled and the lowest empty state are means over any states that are degenerate with them. Those within 0.3 eV can differ, since a flatter band nearby can outweigh that state.", "The rest of the states lies in shells that aren't named, such as most elements' outer s, or in no orbital, as between the atoms. Most metals' empty p shells aren't projected on, so their neighbours' counts and shares take in part of that weight.", "These states are calculated without spin–orbit coupling, which would split Pt 5d.", "The remaining notes are on the crystal's structure and ground state.", "In a crystal of molecules, the gap in r²SCAN+rVV10 was typically 35 to 45% narrower than by G₀W₀ in our tests.", "With spin–orbit coupling a gap in r²SCAN+rVV10 is usually too narrow, so it needn't be nearer the real one than the gap without."], "caution": "The crystal's structure or ground state is in some doubt; see the notes after the results.", "structure": {"cell": {"a": 9.198, "b": 9.291, "c": 10.164, "alpha": 90.23, "beta": 72.85, "gamma": 77.24}, "sites": [["Pt", "2i", 0.1071, 0.2668, 0.0956], ["C", "2i", 0.0033, 0.8376, 0.1373], ["C", "2i", 0.0987, 0.4739, 0.7007], ["C", "2i", 0.103, 0.8206, 0.2179], ["C", "2i", 0.1666, 0.6354, -0.0043], ["C", "2i", 0.1946, 0.5376, 0.8725], ["C", "2i", 0.2317, 0.3613, 0.6518], ["C", "2i", 0.2335, 0.7034, 0.1802], ["C", "2i", 0.2917, 0.1058, 0.301], ["C", "2i", 0.3438, 0.3452, 0.7198], ["C", "2i", 0.4483, 0.2882, 0.1283], ["P", "2i", 0.27, 0.83, 0.587], ["O", "2i", 0.2031, 0.3964, 0.3423], ["N", "2i", 0.0339, 0.743, 0.0274], ["N", "2i", 0.0782, 0.5622, 0.8127], ["N", "2i", 0.2659, 0.6123, 0.0682], ["N", "2i", 0.3254, 0.4344, 0.8297], ["H", "2i", 0.0063, 0.4965, 0.6526], ["H", "2i", 0.0763, 0.8949, 0.3082], ["H", "2i", 0.1028, 0.076, 0.8398], ["H", "2i", 0.1798, 0.096, 0.3707], ["H", "2i", 0.2473, 0.2907, 0.5617], ["H", "2i", 0.314, 0.6802, 0.2409], ["H", "2i", 0.336, 0.0191, 0.2172], ["H", "2i", 0.3764, 0.1067, 0.3563], ["H", "2i", 0.4509, 0.2598, 0.6856], ["H", "2i", 0.4366, 0.3922, 0.079], ["H", "2i", 0.4831, 0.7156, 0.8], ["H", "2i", 0.495, 0.1939, 0.052], ["S", "2i", 0.258, 0.2789, 0.2294], ["Cl", "2i", 0.2955, 0.0696, 0.969], ["F", "2i", 0.0883, 0.8295, 0.6074], ["F", "2i", 0.2384, 0.8276, 0.7525], ["F", "2i", 0.2239, 0.0092, 0.6023], ["F", "2i", 0.3165, 0.6525, 0.5712], ["F", "2i", 0.2999, 0.8339, 0.4217], ["F", "2i", 0.4507, 0.8325, 0.5655]], "relaxed_in": "r²SCAN+rVV10", "starting_structure": "a measured one from the Crystallography Open Database"}, "values": {"filled_shells": {"Pt 5d": {"electrons_per_atom": 8.6, "centre_eV": -1.7, "lower_mark_eV": -5.4, "upper_mark_eV": -0.2}, "C 2p": {"electrons_per_atom": 2.7, "centre_eV": -5.04, "lower_mark_eV": -8.7, "upper_mark_eV": -1.6}, "P 3p": {"electrons_per_atom": 0.8, "centre_eV": -7.49, "lower_mark_eV": -7.6, "upper_mark_eV": -7.0}, "O 2p": {"electrons_per_atom": 4.8, "centre_eV": -2.79, "lower_mark_eV": -6.3, "upper_mark_eV": -0.9}, "N 2p": {"electrons_per_atom": 3.4, "centre_eV": -4.52, "lower_mark_eV": -9.3, "upper_mark_eV": -0.9}, "H 1s": {"electrons_per_atom": 0.6, "centre_eV": -5.43, "lower_mark_eV": -9.2, "upper_mark_eV": -3.2}, "S 3p": {"electrons_per_atom": 2.4, "centre_eV": -5.76, "lower_mark_eV": -8.4, "upper_mark_eV": -2.8}, "Cl 3p": {"electrons_per_atom": 5.5, "centre_eV": -1.68, "lower_mark_eV": -3.6, "upper_mark_eV": -0.1}, "F 2p": {"electrons_per_atom": 5.6, "centre_eV": -4.34, "lower_mark_eV": -7.7, "upper_mark_eV": -2.4}}, "shares_within_0.3_eV_of_the_valence_band_top_percent": {"Pt 5d": 49, "Cl 3p": 38, "C 2p": 9, "N 2p": 2, "the rest": 1}, "shares_within_0.3_eV_of_the_conduction_band_bottom_percent": {"C 2p": 60, "N 2p": 32, "Pt 5d": 2, "Cl 3p": 1, "the rest": 4}, "shares_of_the_highest_filled_state_percent": {"Pt 5d": 47, "Cl 3p": 41, "C 2p": 8, "N 2p": 3, "the rest": 1}, "shares_of_the_lowest_empty_state_percent": {"C 2p": 60, "N 2p": 31, "Pt 5d": 3, "Cl 3p": 1, "the rest": 5}}, "ground_state": {"method": "r²SCAN+rVV10", "program": "our DFT code", "energy_above_hull_meV_per_atom": 243, "magnetic_order": "none"}, "notes_on_the_results": {"notes": ["The remaining notes are on the crystal's structure and ground state.", "The ground state's band edges weren't searched for again with spin–orbit coupling, so its gap with that may be too wide."]}, "run_times": {"this_property": ["Our DFT code, r²SCAN+rVV10 single point with density of states (74 atoms, 3×3×3 k-mesh, 252-point k-mesh for the density of states): 7.0 min on 16 vCPUs (Intel Xeon)."]}}